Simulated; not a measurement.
{"formula": "MgSnAsP", "space_group": "Cc", "property": "dielectric response", "method": {"name": "r²SCAN perturbation theory for the field, and r²SCAN+rVV10 finite displacements for the vibrations, at 0 K", "program": "dft", "known_error": "In our tests against measurements, in r²SCAN, electronic permittivities of main-group and closed-shell compounds were typically 4% too high (65 crystals), and static ones under 20 were 4% off (85, mostly measured at room temperature)."}, "notes": ["In our tests on crystals that have gaps under 1.5 eV and no Pb or Bi, the electronic permittivity was up to 40% off.", "The indices and the reflectance, at normal incidence, hold well below the gap and above the vibrations, and the polarisability is by Clausius and Mossotti's relation. A single permittivity is a mean over directions, and the single index and the reflectance follow from the mean electronic permittivity. The principal indices are listed lowest first, and the birefringence is their spread.", "Tensors have x along a and y in the plane of a and b, and a Born tensor is that of the atom at its site's listed position, with a row for each direction of the field.", "The listed frequencies are harmonic, at Γ and transverse, with each degenerate set given once. Stability away from Γ wasn't calculated.", "The static permittivity is for a cell that keeps its shape, so it leaves out any part from a piezoelectric strain.", "The values leave out spin–orbit coupling.", "The remaining notes are on the crystal's structure and ground state.", "The gap in r²SCAN+rVV10 is typically 20 to 30% too narrow, by our tests."], "caution": "Some of these results are doubtful; see the notes after them.", "structure": {"cell": {"a": 8.455, "b": 8.457, "c": 7.181, "beta": 125.78}, "sites": [["Mg", "4a", 0, 0.1332, 0], ["Sn", "4a", 0.0102, 0.3784, 0.5001], ["As", "4a", 0.131, 0.1234, 0.7495], ["P", "4a", 0.1301, 0.3782, 0.2507]], "relaxed_in": "r²SCAN+rVV10", "starting_structure": "a calculated one from the Open Quantum Materials Database"}, "values": {"static_permittivity": 11.3, "electronic_permittivity": 8.82, "ionic_permittivity": 2.45, "refractive_index": 2.97, "principal_refractive_indices": [2.931, 2.935, 3.044], "birefringence": 0.113, "reflectance_below_the_gap": 0.246, "electronic_polarisability_Å3_per_formula_unit": 18.0, "static_permittivity_tensor": [[11.0, 0, 0.1], [0, 11.0, 0], [0.1, 0, 11.8]], "electronic_permittivity_tensor": [[8.59, 0, -0.03], [0, 8.62, 0], [-0.03, 0, 9.27]], "born_charges_e": [{"site": "Mg", "mean": 1.87, "tensor": [[2.01, -0.37, -0.02], [0.36, 2.01, -0.02], [-0.02, -0.02, 1.6]]}, {"site": "Sn", "mean": 2.56, "tensor": [[2.44, -0.66, -0.01], [0.66, 2.44, 0.03], [0.06, 0, 2.8]]}, {"site": "As", "mean": -2.03, "tensor": [[-2.06, 0.11, -0.03], [0.12, -2.05, -0.06], [0.02, -0.16, -1.97]]}, {"site": "P", "mean": -2.4, "tensor": [[-2.39, -0.1, 0.06], [-0.1, -2.4, 0.14], [-0.07, 0.06, -2.42]]}], "infrared_active_frequencies_cm-1": [74, 74, 100, 106, 107, 117, 201, 210, 212, 221, 229, 244, 245, 283, 285, 322, 324, 325, 330, 353, 357], "permittivity_that_each_adds": [0.01, 0.0, 0.11, 0.04, 0.0, 0.09, 0.03, 0.01, 0.07, 0.0, 0.23, 0.0, 0.05, 0.2, 0.17, 0.18, 0.47, 0.11, 0.2, 0.28, 0.18], "other_optical_frequencies_cm-1": [], "highest_polar_longitudinal_frequency_cm-1": 375}, "ground_state": {"method": "r²SCAN+rVV10", "program": "dft", "energy_above_hull_meV_per_atom": 2, "magnetic_order": "none"}, "notes_on_the_results": {"notes": ["The least direct gap is only 1.37 eV in r²SCAN, whose gaps are usually too narrow, so the electronic permittivity and the figures that follow from it may be too large. In our tests r²SCAN's ε∞ was 7% above measurement in GaAs, but 29% in Cu₂O, whose band edge has d states.", "Of the 2.45 that the ions add to the mean permittivity, 0.47 comes from the vibration at 324 cm⁻¹ (kinetic energy 62% P and 29% Mg), 0.28 from that at 353 cm⁻¹ (51% P and 48% Mg) and 0.23 from that at 229 cm⁻¹ (64% As and 34% Sn). The lowest vibration that adds 0.1 or more is at 100 cm⁻¹ (44% Sn, 33% As and 15% Mg), and adds 0.11. The polar vibrations' mean frequency, weighted by what each adds and taken over inverse squares, is 227 cm⁻¹.", "The lowest optical vibration's kinetic energy is 45% Sn, 36% As and 12% Mg, and the highest one's 60% P and 37% Mg."]}, "run_times": {"this_property": ["r²SCAN+rVV10 finite-difference Γ-point phonons with their ground state (8 atoms, 120 k-points): 2.0 min on 16 vCPUs (AMD EPYC).", "r²SCAN DFPT permittivity and Born charges with their ground state (8 atoms, 120 k-points, 420-point k-mesh for the density and further k-points of its own for the field's response): 99 s on 16 vCPUs (AMD EPYC).", "Together these used 58 vCPU-minutes."]}}